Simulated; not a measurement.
{"formula": "Pb2(SO4)F2", "space_group": "C2/c", "property": "point defect", "of": {"defect": "Cr on Pb's site"}, "method": {"name": "r²SCAN supercell at one k-point, searched from several starting structures in PBEsol, corrected for its size, and set against HSE06's band edges", "program": "VASP 6.6.1, with our DFT code for the band edges and the permittivity, and pydefect 0.10.1 for the correction", "known_error": "Twenty-nine levels of Ti to Cu, nearly all in tetrahedral semiconductors, were 0.2 eV from measured ones on average, but both in gaps of over 3.5 eV were 0.8 too high; formation energies were 0.5 eV off for Schottky and Frenkel pairs, nearly all in halides, and a like calculation of neutral oxygen vacancies was 0.8 eV off."}, "notes": ["Charges from +4 to −4 were calculated, in a supercell of 54 atoms whose images lie 9.6 Å apart. There, at one mean-value k-point, away from Γ, VASP relaxed 57 defect structures with PBEsol, and then, with r²SCAN, the best at each charge that the defect held. A relaxation stops, often at its first step in the second functional, once it is predicted to gain under 4 meV more in the first or 8 meV in the second, and that gain is counted. One that runs out of steps may have up to 50 meV left. The size correction (after Kumagai and Oba) uses a static permittivity of 20 to 40 by axis.", "The band edges are HSE06's, by our DFT code, 5.1 eV apart. Aligned by the mean electrostatic potential, HSE06's valence-band top lies 0.54 eV below r²SCAN's, and its conduction-band bottom 0.25 eV above r²SCAN's, whose gap is 4.26 eV with the supercell's settings. These values leave out spin–orbit coupling, which narrows the ground state's gap by 0.52 eV. Unless it is said below, a deep level stays put while those edges move, so its depth changes by that edge's shift.", "Only the nearest neighbours are listed, so longer bonds may be left out.", "The remaining notes are on the crystal's structure and ground state.", "The gap in r²SCAN is typically 20 to 30% too narrow, by our tests.", "With spin–orbit coupling a gap in r²SCAN is usually too narrow, so it needn't be nearer the real one than the gap without."], "caution": "Some of these results are doubtful; see the notes after them.", "values": {"stable_charges": null, "transition_levels": null, "formation_energy_with_fermi_level_at_valence_band_top_eV": null, "formation_energy_with_fermi_level_in_mid_gap_eV": null}, "structure": {"cell": {"a": 14.317, "b": 4.434, "c": 8.643, "beta": 107.91}, "sites": [["Pb", "8f", 0.155, -0.0118, 0.0765], ["S", "4e", 0, 0.5463, 0.25], ["O", "8f", -0.0054, 0.2562, 0.6077], ["O", "8f", 0.0899, 0.3609, 0.2874], ["F", "8f", 0.2471, 0.4677, 0.1209]], "relaxed_in": "r²SCAN", "starting_structure": "a measured one from the Crystallography Open Database"}, "ground_state": {"method": "r²SCAN", "program": "our DFT code", "energy_above_hull_meV_per_atom": 0, "magnetic_order": "none"}, "notes_on_the_results": {"notes": ["The defect's levels aren't settled, since at a charge of +4 and −4 the whole cell rearranged. Started from the same rearrangement, the perfect supercell gains nothing that matters in PBEsol, so the rearrangement is the defect's own, and reaches too far for this cell.", "The study goes on without counting those runs of the defect, so none of the numbers below is settled. That leaves no calculated state at a charge of −4, though one there may be stable. It may lie far lower, so any formation energy below may be far too high, and any charge beyond those that were calculated is a guess. As the Fermi level rises through the gap, the defect's charge goes from +2 to +1, then 0, then −2, then −3. (+2/+1) lies 0.37 eV above the valence-band top and 4.69 eV below the conduction-band bottom. (+1/0) lies 2.78 eV above the valence-band top and 2.28 eV below the conduction-band bottom. (0/−2) lies 4.06 eV above the valence-band top and 1.00 eV below the conduction-band bottom. It takes more than one electron at once (negative U), and there the charge −1 lies 0.25 eV higher. (−2/−3) lies 4.49 eV above the valence-band top and 0.56 eV below the conduction-band bottom.", "At a charge of +2, with two unpaired electrons and 89% of the atoms' spin on one Cr, it has 3 F at 1.77 to 1.89 Å and 3 O at 1.85 to 1.98 Å, where Pb had 4 F at 2.47 to 2.63 Å and 4 O at 2.54 to 2.84 Å (of which 1 O is now 3.89 Å away and 1 F is now 3.86 Å away), and lies 0.8 Å off the site, and one F atom has moved 1.5 Å towards the defect's site. At a charge of +1, with three unpaired electrons and 97% of the atoms' spin on one Cr, it has 3 F at 1.88 to 1.93 Å and 3 O at 2.00 to 2.04 Å, where Pb had 4 F at 2.47 to 2.63 Å and 4 O at 2.54 to 2.84 Å (of which 1 O is now 3.91 Å away and 1 F is now 3.83 Å away), and lies 0.8 Å off the site, and one F atom has moved 1.3 Å towards the defect's site. At a charge of 0, with four unpaired electrons and 98% of the atoms' spin on one Cr, it has 2 F at 2.00 Å and 3 O at 2.02 to 2.37 Å, where Pb had 4 F at 2.47 to 2.63 Å and 4 O at 2.54 to 2.84 Å (of which 1 O is now 3.70 Å away and 2 F are now 3.13 to 3.51 Å away), and lies 0.7 Å off the site. At a charge of −2, with four unpaired electrons and 97% of the atoms' spin on one Cr, it has 3 F at 1.88 to 2.36 Å and 3 O at 2.06 to 2.42 Å, where Pb had 4 F at 2.47 to 2.63 Å and 4 O at 2.54 to 2.84 Å (of which 1 O is now 3.90 Å away and 1 F is now 3.45 Å away), and lies 0.9 Å off the site, and one F atom has moved 1.7 Å towards the defect's site. At a charge of −3, with three unpaired electrons and 86% of the atoms' spin on one Cr, it has 3 F at 1.89 to 2.33 Å and 3 O at 2.05 to 2.47 Å, where Pb had 4 F at 2.47 to 2.63 Å and 4 O at 2.54 to 2.84 Å (of which 1 O is now 3.92 Å away and 1 F is now 3.37 Å away), and lies 1.0 Å off the site, and one F atom has moved 1.6 Å towards the defect's site.", "Formation energy, not settled: 1.44 eV with the Fermi level in mid-gap (−1.45 eV at the valence-band top and −0.87 eV at the conduction-band bottom), under the conditions of growth that favour the defect most, with chemical potentials, counted from the elements at 0 K, of −3.02 eV for Cr and −1.30 eV for Pb, in equilibrium with solid PbSO₄, solid Cr₂O₃ from the Materials Project, solid PbS from the Materials Project and solid Pb₂CrF₇ from the Materials Project. Where the energy is below zero, the defect would form until it had moved the Fermi level.", "At a charge of 0 the defect can capture a hole from the valence-band top, which frees 2.78 eV. Its luminescence isn't settled, since its levels aren't, so these numbers are only for information. The atoms then move, by 9.4 amu^½ Å in mass-weighted distance, and give 2.02 eV to phonons, so the emission peaks at 0.76 eV. Of that relaxation, 0.50 eV is the correction for the cell's size, mostly for the ions' polarisation beyond it. The motion and its forces are only those within the cell. By the forces that set off that motion, the phonons' mean energy is 47 meV, and so the Huang–Rhys factor is 43. That makes the band 0.73 eV wide at half its height in the cold, and 0.86 eV at 300 K. The two states' parabolas cross 0.07 eV up, which is the classical barrier to capture without light. Any error in HSE06's gap passes into these energies.", "At a charge of +4, +2, −2 and −4 at least one starting structure didn't settle, or rearranged the whole cell, and is left out. Where Cr has a partly filled d or f shell, its levels are less sure, since r²SCAN misplaces such a shell. The spin isn't settled, since with five unpaired electrons the charge of −3 lies only about 0.01 eV higher than with three.", "These further numbers aren't settled. States at a charge of +4 and −4 aren't counted, since the whole cell rearranged. If they are counted, then by r²SCAN's own states, at +4, +3, +2, +1, 0, −1, −2, −3 and −4, (+4/+2) lies 0.08 eV above the valence-band top, and (−2/−4) lies 0.64 eV below the conduction-band bottom."]}, "run_times": {"this_property": ["Our DFT code, r²SCAN single point (18 atoms, 36 k-points): 10 s on 4 vCPUs (AMD EPYC).", "Our DFT code, r²SCAN single point (18 atoms, 144 k-points): 8 s on 16 vCPUs (AMD EPYC).", "Our DFT code, HSE06 single point with band energies (18 atoms, 30 k-points, bands at 3 k-points): 94 s on 16 vCPUs (AMD EPYC).", "Our DFT code, r²SCAN single point with band energies (18 atoms, 80 k-points, bands at 4 k-points): 16 s on 4 vCPUs (AMD EPYC).", "Our DFT code, r²SCAN DFPT Γ-point phonons, permittivity and Born charges with their ground state (18 atoms, 36 k-points, further k-points of its own for the field's response): 27 s on 16 vCPUs (AMD EPYC).", "pydefect, finite-size charge corrections, 57 runs: 2 to 3 s each on 4 vCPUs, summing to 2.0 min.", "Its runs, timed or not, include those on the perfect crystal, and any on an element, but not those behind its hull of competing phases."]}}